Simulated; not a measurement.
{"formula": "Ca2AgAu7", "space_group": "P-4m2", "property": "electric field gradients and quadrupole couplings", "method": {"name": "r²SCAN", "program": "dft", "known_error": "These runs use's own PAW data, which differ from the ground state's."}, "notes": ["The gradients are for atoms at rest. Vzz is the tensor's principal value of largest size. A coupling is the size of eQVzz/h, for the isotope's tabulated quadrupole moment Q (Stone, IAEA, INDC(NDS)-0833, 2021). A site's number counts its element's sites in the structure's order.", "Spin–orbit coupling is left out, which can move the gradients at and beside Au. In our tests it moved some heavy elements' by next to nothing, and Bi's in Bi₂Se₃ by over half."], "caution": "Some of these results are doubtful; see the notes after them.", "structure": {"cell": {"a": 3.983, "c": 13.367}, "sites": [["Ca", "2g", 0, 0.5, 0.2515], ["Ag", "1a", 0, 0, 0], ["Au", "1b", 0.5, 0.5, 0], ["Au", "1c", 0.5, 0.5, 0.5], ["Au", "1d", 0, 0, 0.5], ["Au", "2g", 0, 0.5, 0.6509], ["Au", "2g", 0, 0.5, 0.8504]], "relaxed_in": "r²SCAN", "starting_structure": "a calculated one from the Alexandria database"}, "values": {"sites": {"Ca": {"Vzz_1e21_V_per_m2": 2.59, "asymmetry": 0.07, "isotope": "43Ca", "quadrupole_coupling_size_MHz": 2.55, "highest_NQR_line_MHz": 0.547}, "Ag": {"Vzz_1e21_V_per_m2": 5.73, "asymmetry": 0.0}, "Au1": {"Vzz_1e21_V_per_m2": 6.79, "asymmetry": 0.0, "Vzz_axis": "along c", "isotope": "197Au", "quadrupole_coupling_size_MHz": 89.8, "highest_NQR_line_MHz": 44.9}, "Au2": {"Vzz_1e21_V_per_m2": 12.2, "asymmetry": 0.0, "Vzz_axis": "along c", "isotope": "197Au", "quadrupole_coupling_size_MHz": 161, "highest_NQR_line_MHz": 80.7}, "Au3": {"Vzz_1e21_V_per_m2": 13.0, "asymmetry": 0.0, "Vzz_axis": "along c", "isotope": "197Au", "quadrupole_coupling_size_MHz": 171, "highest_NQR_line_MHz": 85.7}, "Au4": {"Vzz_1e21_V_per_m2": -32.7, "asymmetry": 0.05, "Vzz_axis": "along c (towards a neighbouring Au)", "isotope": "197Au", "quadrupole_coupling_size_MHz": 433, "highest_NQR_line_MHz": 217}, "Au5": {"Vzz_1e21_V_per_m2": -34.3, "asymmetry": 0.3, "Vzz_axis": "along c (towards a neighbouring Au)", "isotope": "197Au", "quadrupole_coupling_size_MHz": 454, "highest_NQR_line_MHz": 230}}}, "ground_state": {"method": "r²SCAN", "program": "dft", "energy_above_hull_meV_per_atom": 61, "magnetic_order": "none"}, "notes_on_the_results": {"notes": ["By Löwdin's projections in the DFT code, Au3's d orbitals hold 9.76 electrons, and dxy + dx²−y² − (dxz + dyz)/2 − dz² is −0.02, with z along the axis of Vzz; Au4's d orbitals hold 9.73 electrons, and dxy + dx²−y² − (dxz + dyz)/2 − dz² is +0.04, with z along the axis of Vzz; Au5's d orbitals hold 9.75 electrons, and dxy + dx²−y² − (dxz + dyz)/2 − dz² is +0.04, with z along the axis of Vzz. These counts move charge from anions to cations, so they compare only between sites with like neighbours, and to about 0.03 electron. A positive imbalance makes Vzz more positive, but uneven p orbitals, which aren't counted, often outweigh it.", "The gradient at Au1, Au2, Au3, Au4 and Au5 is less sure than the known error says. Those of linear gold(I) were 11 to 38% too small, and those of square-planar gold(III) up to 1.9 mm/s off, most of all where the measured one is near zero.", "At Ca and Ag, a coarser mesh of k-points may change the gradient by up to a quarter, or by 0.04 × 10²¹ V/m² where it is small."]}, "run_times": {"this_property": ["r²SCAN single point with electric field gradients (10 atoms, 1,800 k-points): 80 s on 4 vCPUs (Intel Xeon).", "r²SCAN single point with electric field gradients on a coarser k-mesh as a check (10 atoms, 864 k-points): 32 s on 4 vCPUs (AMD EPYC).", "r²SCAN single point (10 atoms, 486 k-points): 68 s on 4 vCPUs (Intel Xeon).", "Together these used 12 vCPU-minutes."]}}